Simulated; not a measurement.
{"formula": "Ba4Ta2O9", "space_group": "P6_3/m", "property": "core-level shift in X-ray photoemission", "of": {"line": "Ta 4f", "reference": "tantalum, in space group 229"}, "method": {"name": "r²SCAN without spin–orbit coupling, with a core electron taken out of one atom in a supercell of 90 atoms, and the valence electrons relaxed (ΔSCF). Our own script subtracts the reference crystal's result", "program": "VASP 6.6.1, with our DFT code and pydefect 0.10.1 for a charged supercell's images", "known_error": "In our tests on 16 lines of oxides with a gap, 11 shifts were 0.4 to 1.5 eV above the measured ones, by 1.1 on average, and the others, which were Ti's and those of the narrow-gap Bi₂O₂Se, were up to 0.8 below them."}, "notes": ["The hole leaves the supercell charged. The screening part includes a correction of +0.42 eV for its periodic images, with the electrons' permittivity of 3.4 to 3.8 that our DFT code gives in r²SCAN.", "Counted from the valence band's top, as the known error's measurements of such crystals are too, a shift tells as much of that top as of the atom's charge. Counted from the Fermi level, as most spectra are, the line would lie higher by up to that top's real distance from the conduction band. The top is r²SCAN's, whose error differs between kinds of state, so a small shift between two crystals with unlike tops may be the functional's.", "A positive shift is a higher binding energy than the reference's. The initial-state part is from the level's depth in the ground state, and the screening part is positive where the hole is screened less well than in the reference. Satellites, vibrations and surfaces are left out.", "The level's depth is from the crystal's own cell, and the screening part from two runs of the supercell with the same settings, with the hole and without. There the hole's atom is a species of its own, and the others may have softer PAW files.", "The reference was calculated at its measured structure.", "The remaining notes are on the crystal's structure and ground state.", "In a wide-gap oxide of Ti, V, Nb, Ta, Mo or W, the gap in r²SCAN is typically 0 to 15% below the measured edge of absorption, by our tests."], "values": {"binding_energy_from_the_valence_band_top_eV": 23.07, "binding_energy_shift_eV": 1.47, "initial_state_part_eV": -0.6, "screening_part_eV": 2.07, "counted_from": "the valence band's top", "reference_counted_from": "the Fermi level"}, "structure": {"cell": {"a": 6.095, "c": 16.527}, "sites": [["Ba", "2a", 0, 0, 0.25], ["Ba", "2b", 0, 0, 0], ["Ba", "4f", "1/3", "2/3", 0.1336], ["Ta", "4f", "1/3", "2/3", 0.6596], ["O", "6h", 0.4739, 0.046, 0.25], ["O", "12i", 0.1089, 0.3562, 0.6084]], "relaxed_in": "r²SCAN", "starting_structure": "a calculated one from the Materials Project"}, "ground_state": {"method": "r²SCAN", "program": "our DFT code", "energy_above_hull_meV_per_atom": 0, "magnetic_order": "none"}, "run_times": {"this_property": ["Our DFT code, r²SCAN DFPT permittivity and Born charges with their ground state (30 atoms, 32 k-points, 32-point k-mesh for the density and further k-points of its own for the field's response): 15 s on 16 vCPUs (AMD EPYC).", "pydefect, image-charge correction: 2 s on 4 vCPUs (AMD EPYC).", "Its runs, timed or not, include those on its reference."]}}